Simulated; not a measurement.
{"formula": "MgCN2", "space_group": "P6_3/mmc", "property": "point defect", "of": {"defect": "Li on Mg's site"}, "method": {"name": "r²SCAN supercell at one k-point, searched from several starting structures in PBEsol, corrected for its size, and set against HSE06's band edges", "program": "VASP 6.6.1, with our DFT code for the band edges and the permittivity, and pydefect 0.10.1 for the correction", "known_error": "Twenty-four acceptors' levels were 0.26 eV from measured ones on average, and mostly too deep, and localised holes were up to 0.8 eV too deep; formation energies were 0.5 eV off for Schottky and Frenkel pairs, nearly all in halides, and a like calculation of neutral oxygen vacancies was 0.8 eV off."}, "notes": ["Charges from +1 to −1 were calculated, in a supercell of 72 atoms whose images lie 9.8 Å apart. There, at one mean-value k-point, away from Γ, VASP relaxed seven defect structures with PBEsol, and then, with r²SCAN, the best at each charge that the defect held. A relaxation stops, often at its first step in the second functional, once it is predicted to gain under 4 meV more in the first or 8 meV in the second, and that gain is counted. One that runs out of steps may have up to 50 meV left. The size correction (after Kumagai and Oba) uses a static permittivity of 6.0 to 12.1 by axis.", "The remaining notes are on the crystal's structure and ground state.", "The gap in r²SCAN is typically 20 to 30% too narrow, by our tests."], "caution": "Some of these results are doubtful; see the notes after them.", "values": {"host_band_gap_eV": 4.97, "stable_charges": [0, -1], "further_charges_may_be_stable": true, "transition_levels": [{"charges": "0/-1", "above_valence_band_eV": 1.01, "below_conduction_band_eV": 3.96, "kind": "hole localised at the defect"}], "formation_energy_with_fermi_level_at_valence_band_top_eV": {"0": 2.42, "-1": 3.43}, "formation_energy_with_fermi_level_in_mid_gap_eV": 0.95, "growth_for_these_energies": {"favours_the_defect": "most", "chemical_potentials_from_elements_at_0_K_eV": {"Li": -0.88, "Mg": -0.95}, "in_equilibrium_with": ["elemental C", "N₂ gas at 1000 K and 1 bar", "solid Li₂CN₂ from the Materials Project"]}, "unpaired_electrons": {"0": 1, "-1": 0}, "capture_of_a_carrier": {"charge_before": 0, "captures": "electron", "zero_phonon_line_eV": 3.96, "relaxation_energy_eV": 0.72, "mean_phonon_energy_meV": 66, "huang_rhys_factor": 10.9, "classical_barrier_to_nonradiative_capture_eV": 3.65, "emission_peak_if_radiative_eV": 3.24, "emission_width_at_300_K_eV": 0.56}}, "structure": {"cell": {"a": 3.263, "c": 9.421}, "sites": [["Mg", "2a", 0, 0, 0], ["C", "2c", "1/3", "2/3", 0.25], ["N", "4f", "1/3", "2/3", 0.1202]], "relaxed_in": "r²SCAN", "starting_structure": "a calculated one from the Alexandria database"}, "ground_state": {"method": "r²SCAN", "program": "our DFT code", "energy_above_hull_meV_per_atom": 0, "magnetic_order": "none"}, "notes_on_the_results": {"notes": ["Aligned by the mean electrostatic potential, HSE06's valence-band top lies 0.53 eV below r²SCAN's, and its conduction-band bottom 0.26 eV above r²SCAN's, whose gap is 4.18 eV with the supercell's settings. Unless it is said below, a deep level stays put while those edges move, so its depth changes by that edge's shift.", "At the level (0/−1) the hole is localised on and around one N (one with 1 C, 1 Li and 2 Mg neighbours). Its energy is taken from the orbital that it empties, in the distorted cell with that orbital filled, since r²SCAN would spread it out, and moves with the valence-band top from r²SCAN to HSE06. It isn't known whether the defect can turn positive, since no starting structure put a second hole into the first one's distortion.", "At a charge of −1, it has 6 N at 2.28 Å, where Mg had 6 N at 2.20 Å. At a charge of 0 the defect has the localised hole. 31% of its orbital is on one N, with 30% on another N nearby. The first N's bond to C, of 1.22 Å, hardly changes, its 2 bonds to Mg, of 2.16 Å, lengthen by 0.04 Å, and its bond to Li, of 2.27 Å, lengthens by 0.28 Å.", "At a charge of 0 the defect can capture an electron from the conduction-band bottom, which frees 3.96 eV. The atoms then move, by 1.3 amu^½ Å in mass-weighted distance, and give 0.72 eV to phonons, so the emission peaks at 3.24 eV. Of that relaxation, 0.39 eV is the correction for the cell's size, mostly for the ions' polarisation beyond it. The motion and its forces are only those within the cell. By the forces that set off that motion, the phonons' mean energy is 66 meV, and so the Huang–Rhys factor is 11. That makes the band 0.51 eV wide at half its height in the cold, and 0.56 eV at 300 K. The two states' parabolas cross 3.7 eV up, which is the classical barrier to capture without light. Any error in HSE06's gap passes into these energies. Stiff modes rule the phonons' mean energy, so the Huang–Rhys factor is a lower bound. The electron is taken from its band's edge, though by this method it first traps itself in this crystal, by 0.70 eV, which would lower the zero-phonon line by as much. In our tests in GaN, this method's emission peaks were 0.15 to 0.9 eV too low.", "By this method a hole also traps itself in the perfect crystal, by perhaps 0.22 eV, so no more than the rest of its depth binds it to the defect.", "N₂ is taken as no richer than at 1000 K and 1 bar, and all else is at 0 K. With the Fermi level less than 1.54 eV below the conduction-band bottom its energy is below zero, so it would form until it had pushed the Fermi level back.", "Only the nearest neighbours are listed, so longer bonds may be left out. HSE06 often makes so wide a gap too narrow, by a few tenths of an eV or, in the widest, by over 2 eV, so levels may lie further from one edge or both than is given, and one just inside the true gap may be missed. The edges' error also passes into the formation energies of charged states, and of those with a shallow or localised carrier.", "Another form of this crystal is 1 meV per atom lower, so this one may be unstable to a distortion that this supercell can't hold."]}, "run_times": {"this_property": ["Our DFT code, r²SCAN single point (8 atoms, 147 k-points): 5 s on 4 vCPUs (AMD EPYC).", "Our DFT code, HSE06 single point (8 atoms, 72 k-points): 5 s on 16 vCPUs (Intel Xeon).", "Our DFT code, r²SCAN single point with band energies (8 atoms, 243 k-points, bands at 4 k-points): 3 s on 4 vCPUs (AMD EPYC).", "Our DFT code, r²SCAN DFPT Γ-point phonons, permittivity and Born charges with their ground state (8 atoms, 147 k-points, further k-points of its own for the field's response): 25 s on 4 vCPUs (AMD EPYC).", "pydefect, finite-size charge corrections, 9 runs: 2 to 5 s each on 4 vCPUs (AMD EPYC), summing to 28 s.", "Its runs, timed or not, include those on the perfect crystal, and any on an element, but not those behind its hull of competing phases."]}}